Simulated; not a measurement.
{"formula": "Ba2CoAuN", "space_group": "P4/mmm", "property": "surface energy and work function", "of": {"face": "(1 0 0)", "terminations": ["BaCoN, with BaAu at 2.88 Å beneath it as cut", "BaAu, with BaCoN at 2.88 Å beneath it as cut"]}, "method": {"name": "r²SCAN on a slab", "program": "dft", "known_error": "In our r²SCAN tests on four faces of Fe and Ni, work functions were 0.25 to 1.0 eV too low, and Fe's mean surface energy matched measurement; other magnets' are untested."}, "notes": ["The slab was started in the crystal's magnetic order, and no other was tried at the face.", "The surface stress is rough: in our test on one face of a metal, it went from 0.8 to 1.9 N/m with the mesh and the thickness.", "The moments are sizes, for each element's outermost atoms, however deep those lie. Each is within a sphere whose radius is about 0.4 of its atom's shortest bond, so a change in that bond at the face changes the value by that alone.", "The cut breaks 9.7 Ba–Au (3.39 Å), 9.7 Ba–Co (3.39 Å) and 4.8 Ba–N (2.88 Å) bonds per nm², for the two new faces together.", "The slab's two sides differ, so its energy and stress are their means, and any pair of numbers is in the order of the terminations.", "The slab is bare and stoichiometric. A learned potential (PET-OMat) chose its cut and starting positions, from which r²SCAN relaxed it, with its middle held. A reconstruction may have been missed, and no other thickness was tried.", "The values leave out spin–orbit coupling.", "The remaining notes are on the crystal's structure and ground state.", "r²SCAN can give a metal moments that are too large, or that the real one lacks, and can choose the wrong order."], "caution": "Some of these results are doubtful; see the notes after them.", "values": {"mean_surface_energy_J_per_m2": 0.64, "work_function_eV": [2.45, 2.27], "mean_tensile_surface_stress_averaged_over_directions_N_per_m": 0.7, "outer_atoms_move_out_from_slab_middle_A": [{"Ba": 0.02, "Co": -0.09, "N": -0.08}, {"Ba": -0.15, "Au": -0.09}], "moment_within_spheres_of_topmost_atoms_μB": [{"Co": 1.46}, {"Co": 1.35}], "their_moment_within_spheres_in_the_crystal_μB": [{"Co": 1.39}, {"Co": 1.39}]}, "structure": {"cell": {"a": 5.769, "c": 3.579}, "sites": [["Ba", "2e", 0, 0.5, 0.5], ["Co", "1a", 0, 0, 0], ["Au", "1c", 0.5, 0.5, 0], ["N", "1b", 0, 0, 0.5]], "relaxed_in": "r²SCAN", "starting_structure": "a calculated one from the Alexandria database", "slab": {"atoms": 20, "thickness_A": 11.5, "surface_cell": {"a": 5.77, "b": 7.16, "gamma": 90.0}}}, "ground_state": {"method": "r²SCAN", "program": "dft", "energy_above_hull_meV_per_atom": 35, "magnetic_order": "antiferromagnetic"}, "notes_on_the_results": {"notes": ["Those differ slightly, which adds to the error of any difference between the runs, and can by itself fail a check.", "Another cut of this face gives 0.66 J/m²."]}, "run_times": {"this_property": ["The learned potential PET-OMat, first guess at the structure, which DFT may not use (10 atoms): 13 s on 4 vCPUs (Intel Xeon).", "The learned potential PET-OMat, screening and relaxations of candidate slabs, 3 runs (at most 96 atoms): from 54 s (1 face) to 5.8 min (12 faces) on 16 vCPUs, summing to 7.7 min.", "r²SCAN relaxation in a fixed cell, 5 runs (spin-polarised, cell with vacuum): from 27 s (20 atoms, 42 k-points, 4 steps) to 5.0 min (40 atoms, 28 k-points, 7 steps) on 16 vCPUs, summing to 9.8 min.", "r²SCAN single point, 8 runs (spin-polarised): from 22 s (10 atoms, 960 k-points) to 2.9 min (20 atoms, 80 k-points, cell with vacuum) on 16 vCPUs, summing to 12 min.", "r²SCAN single point (30 atoms, 56 k-points, spin-polarised, cell with vacuum): 13 min on 16 vCPUs (Intel Xeon).", "Together these used 12 vCPU-hours.", "These runs were for 5 cuts of its faces together."]}}